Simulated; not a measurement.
{"reaction": "ZnEt2(SMe2) → ZnEt2 + Me2S", "what": "Loss of SMe2 from (dimethyl sulfide)diethylzinc as a neutral molecule, in the gas", "ligands": {"Et": "ethyl", "SMe2": "dimethyl sulfide"}, "about": "Each species is calculated as one uncharged molecule in vacuum, in its lowest form found, whatever its form in a real solid, liquid or vapour. Molecules are chosen to fill series, and some have never been made.", "series": ["Loss of L from ZnEt2L as a neutral molecule, in the gas", "Loss of SMe2 from Zn(SMe2)Z2 as a neutral molecule, in the gas"], "method": {"program": "The DFT code, in Gaussian basis sets, with all electrons and scalar relativity (X2C).", "structures": "Shapes, conformers and spins were searched with the learned potential OrbMol-v2. The lowest few of each spin were then relaxed in PBE0-D3(BJ), which also gave the harmonic vibrations. That used x2c-TZVPPall on C and H, and the energies' basis on other atoms.", "energies": "Single points on those structures, each with a search for lower electronic states, in x2c-TZVPPall (quadruple zeta from K on) with added diffuse functions, and with no counterpoise correction. Open shells are unrestricted, and so is a singlet where that lowers it. Each species has the spin that is lowest in ωB97M-V, which is the main method. ωB97M(2) is a double hybrid.", "CCSD(T)": "On restricted Hartree–Fock orbitals, in x2c-TZVPPall, plus MP2's change on going to x2c-QZVPPall with added diffuse functions. Hf to Hg instead have cc-pwCVTZ-PP and cc-pwCVQZ-PP, with core potentials. The valence is correlated, with any shells just under it, and the rest is frozen. It isn't extrapolated to a complete basis.", "thermal_terms": "An ideal gas at 1 bar, of rigid rotors with PBE0-D3(BJ)'s unscaled harmonic vibrations. The entropy of modes under about 100 cm⁻¹ is damped by Grimme's formula. Only one conformer counts, so entropies and free energies of floppy molecules are rough. All the methods share these terms, and the spin–orbit shift.", "charges_and_bond_orders": "Intrinsic charges and spin populations come from the DFT code's own form of intrinsic atomic orbitals, and bond orders are Wiberg–Mayer indices in similar orbitals.", "spin_orbit_coupling": "Only degenerate radicals' first-order lowering is counted, from their PBE0 orbitals, or for a free atom from the DFT code's built-in PBE atom."}, "check_against_measurements": "This reaction counts as unchecked, as the check had too few cases like it. On 25 measured binding enthalpies of neutral ligands (mostly CO on transition metals, and amines and ethers on group 13), ωB97M-V is off by a mean of 13 kJ/mol (12%), and misses the marks that were set beforehand.", "check_of_the_search": "Of 139 random reactions that were searched again, with 2.5 times the effort and other random starts, 0 of 263 species and 2 of 32 saddles came out over 4 kJ/mol lower. The largest fall in a barrier was 41 kJ/mol (13%). The reaction enthalpies moved by a mean of 0.1 kJ/mol (0.04%). That leaves out 1 whose repeat hadn't ended.", "products_less_reactants": {"enthalpy_at_298_K_kJ_per_mol": {"ωB97M-V": 28.9, "PBE0-D3(BJ)": 30.4, "r²SCAN-D4": 31.0, "ωB97M(2)": 28.8, "CCSD(T)": 30.8}, "agreement": "The 5 values agree on its sign. They span 2 kJ/mol, or 8% of ωB97M-V's.", "its_parts_kJ_per_mol": {"ωB97M-V electronic energy": 33.9, "spin–orbit shift": 0.0, "PBE0-D3(BJ) zero-point energy": -3.4, "heating to 298 K": -1.7}, "PBE0-D3(BJ)_entropy_at_298_K_J_per_mol_K": 160, "ωB97M-V_Gibbs_energy_at_1_bar_kJ_per_mol": {"298 K": -19, "500 K": -54, "700 K": -88}, "D3(BJ)_dispersion's_part_of_PBE0's_value_kJ_per_mol": 19.3}, "the_broken_bond_in_PBE0-D3(BJ)": {"ligand": "SMe2", "distances_Å": {"Zn–S": 2.822}, "bond_order": 0.07, "relaxed_force_constant_N_per_m": 13, "ligand's_intrinsic_charge_e": 0.03, "ligand's_Bader_charge_e": 0.06, "electronic_energy_to_part_the_unrelaxed_fragments_kJ_per_mol": 41, "their_relaxation_afterwards_kJ_per_mol": {"the rest": -6, "the ligand": 0}}, "ceilings_on_the_rate": {"method": "A rough ceiling, as no path was searched: the equilibrium constant, times the rate at which the two products would rejoin if every collision of hard spheres 5 Å across did so, and at most kT/h. A barrier to rejoining, a change of spin or the need to line up makes the real rate lower, perhaps by powers of ten. It's the forward rate alone, in the high-pressure limit, so a small molecule at a reactor's pressure can be far slower, and a surface far faster. The rates aren't checked against measurements, and an error of 10 kJ/mol changes one 8-fold at 300 °C. The methods share their entropies, whose error can be tenfold too, and isn't in the spread.", "200 °C": "In every method it's at the cap that kT/h sets, 10^13.0 per s, so the energies don't limit it.", "300 °C": "In every method it's at the cap that kT/h sets, 10^13.1 per s, so the energies don't limit it.", "400 °C": "In every method it's at the cap that kT/h sets, 10^13.1 per s, so the energies don't limit it."}, "species": [{"species": "ZnEt2(SMe2)", "name": "(dimethyl sulfide)diethylzinc", "formula": "C6H16SZn", "spin": "singlet", "starts_relaxed": {"by the learned potential": 48, "by DFT, until clearly higher": 4}, "in_PBE0-D3(BJ)": {"bonds_to_the_centre": [{"ligand": "Et", "count": 2, "distances_Å": {"Zn–C": 1.957}, "bond_order": 0.52, "relaxed_force_constant_N_per_m": 202, "ligand's_intrinsic_charge_e": -0.6}, {"ligand": "SMe2", "count": 1, "distances_Å": {"Zn–S": 2.822}, "bond_order": 0.07, "relaxed_force_constant_N_per_m": 13, "ligand's_intrinsic_charge_e": 0.03}], "angles_degrees": {"C–Zn–C": [168], "C–Zn–S": [96]}, "centre's_charge_e": {"intrinsic": 1.17, "Bader": 0.81}, "dipole_moment_D": 2.73, "highest_filled_level_eV": -6.15, "orbital_gap_eV": 5.79, "zero_point_energy_kJ_per_mol": 540.0, "entropy_at_298_K_J_per_mol_K": 500, "strongest_harmonic_infrared_bands_[cm⁻¹,km/mol]": [[643, 64], [3015, 129], [3057, 52], [3073, 114], [3095, 107]], "atoms_Å": "Zn 0.000 0.000 0.000; C -0.147 0.886 2.793; C 0.674 1.041 1.514; H -0.131 -0.144 3.160; H 0.220 1.519 3.607; H -1.201 1.140 2.642; H 1.713 0.756 1.707; H 0.714 2.097 1.224; C -1.463 -2.219 -1.240; C -0.307 -1.247 -1.476; H -1.652 -2.866 -2.104; H -1.269 -2.877 -0.389; H -2.401 -1.701 -1.018; H 0.612 -1.809 -1.668; H -0.489 -0.670 -2.390; C -2.044 2.959 0.184; S -2.524 1.257 -0.128; C -2.763 1.327 -1.906; H -1.149 3.221 -0.381; H -1.824 3.041 1.247; H -2.858 3.637 -0.068; H -1.848 1.637 -2.410; H -3.577 2.008 -2.155; H -3.022 0.322 -2.235"}}, {"species": "ZnEt2", "name": "diethylzinc (DEZ)", "formula": "C4H10Zn", "spin": "singlet", "starts_relaxed": {"by the learned potential": 32, "by DFT, until clearly higher": 2}, "in_PBE0-D3(BJ)": {"bonds_to_the_centre": [{"ligand": "Et", "count": 2, "distances_Å": {"Zn–C": 1.941}, "bond_order": 0.54, "relaxed_force_constant_N_per_m": 216, "ligand's_intrinsic_charge_e": -0.57}], "angles_degrees": {"C–Zn–C": [179]}, "centre's_charge_e": {"intrinsic": 1.14, "Bader": 0.8}, "dipole_moment_D": 0.19, "highest_filled_level_eV": -6.54, "orbital_gap_eV": 6.18, "zero_point_energy_kJ_per_mol": 337.9, "entropy_at_298_K_J_per_mol_K": 377, "strongest_harmonic_infrared_bands_[cm⁻¹,km/mol]": [[576, 42], [637, 30], [3025, 164], [3084, 71], [3103, 85]], "atoms_Å": "Zn 0.000 0.000 0.000; C -0.057 -0.096 -2.931; C 0.087 0.854 -1.741; H -0.003 0.433 -3.888; H 0.727 -0.857 -2.943; H -1.013 -0.626 -2.916; H -0.689 1.626 -1.784; H 1.038 1.394 -1.808; C -1.222 -1.904 1.866; C -0.102 -0.873 1.731; H -1.123 -2.713 1.138; H -1.236 -2.369 2.857; H -2.208 -1.458 1.711; H -0.213 -0.099 2.498; H 0.866 -1.345 1.932"}}, {"species": "Me2S", "name": "dimethyl sulfide", "formula": "C2H6S", "smiles": "CSC", "spin": "singlet"}], "run_times": ["search over shapes, conformers and spins, with the learned potential OrbMol-v2, 3 runs (9 to 24 atoms): 14 to 162 s each on 4 vCPUs (AMD EPYC).", "PBE0-D3(BJ) relaxations and vibrations, in the DFT code (24 atoms): 457 s on 8 vCPUs (AMD EPYC).", "single points in four functionals, with PBE0's charges and bond orders, in the DFT code (24 atoms): 193 s on 8 vCPUs (AMD EPYC).", "PBE0-D3(BJ) relaxations and vibrations, in the DFT code, 2 runs (9 to 15 atoms): 12 to 100 s each on 4 vCPUs (AMD EPYC).", "single points in four functionals, with PBE0's charges and bond orders, in the DFT code, 2 runs (9 to 15 atoms): 29 to 84 s each on 4 vCPUs (AMD EPYC).", "CCSD(T) in a triple-zeta basis, and MP2 in a quadruple-zeta one, in the DFT code (24 atoms): 27 s on one H200.", "CCSD(T) in a triple-zeta basis, and MP2 in a quadruple-zeta one, in the DFT code (15 atoms): 62 s on 16 vCPUs (AMD EPYC).", "CCSD(T) in a triple-zeta basis, and MP2 in a quadruple-zeta one, in the DFT code (9 atoms): 10 s on 8 vCPUs (AMD EPYC).", "PBE0-D3(BJ) single points of the two unrelaxed fragments, in the DFT code (15 atoms): 10 s on 8 vCPUs (AMD EPYC)."]}